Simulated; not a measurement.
{"formula": "Nd2Ta2O7Cl2", "space_group": "C2/m", "property": "band gap", "method": {"name": "HSE06, without phonons or spin–orbit coupling, but for the values that name the coupling", "program": "our DFT code"}, "notes": ["Real 4f levels can lie within the gap, and absorb light below it.", "Coordinates of k are in the reciprocal axes of the conventional cell.", "The remaining notes are on the crystal's structure and ground state.", "Nd is calculated as trivalent, with its 4f electrons held in the core, so their moment and levels are left out. Its PAW file is pslibrary's, regenerated with an added f projector that was set by agreement with VASP.", "The ground state's values with spin–orbit coupling are our DFT code's without it, plus the changes that VASP finds in r²SCAN, since our DFT code can't add it with our PAW files that hold 4f electrons in the core."], "structure": {"cell": {"a": 15.408, "b": 3.923, "c": 6.912, "beta": 113.61}, "sites": [["Nd", "4i", 0.3085, 0, 0.3358], ["Ta", "4i", 0.0344, 0, 0.2977], ["O", "2a", 0, 0, 0], ["O", "4i", 0.0809, 0, 0.6528], ["O", "4i", 0.1741, 0, 0.4298], ["O", "4i", 0.4553, 0, 0.6638], ["Cl", "4i", 0.3219, 0, 0.9333]], "relaxed_in": "r²SCAN", "starting_structure": "a calculated one from the Materials Project"}, "values": {"band_gap_eV": 4.68, "gap_type": "indirect, but nearly direct", "valence_top_at": "zone-boundary point k = (1, 0, −0.5)", "conduction_bottom_at": "zone-boundary point k = (1, 0, 0)", "least_direct_gap_eV": 4.69, "least_direct_gap_at": "zone-boundary point k = (1, 0, −0.5)", "band_gap_with_spin_orbit_eV": 4.62, "least_direct_gap_with_spin_orbit_eV": 4.62}, "ground_state": {"method": "r²SCAN", "program": "our DFT code", "energy_above_hull_meV_per_atom": 0, "band_gap_eV": 3.67, "band_gap_with_spin_orbit_eV": 3.61, "magnetic_order_without_4f_moments": "none"}, "notes_on_the_results": {"notes": ["The gap with spin–orbit coupling is HSE06's, less the 0.06 eV that the coupling takes from the gap in VASP's r²SCAN on this structure. That is only an estimate. The least direct gap with it is estimated in the same way. The coupling can't be added in our DFT code, since our PAW files with 4f electrons in the core are only scalar-relativistic."], "on_the_method": {"known_error": "In our tests on 35 oxides of early transition metals to which it gave over 4 eV, HSE06's gap was always wider than the measured one, mostly an edge of absorption, by 1.0 eV on average."}}, "run_times": {"this_property": ["Our DFT code, HSE06 single point with band energies (13 atoms, 36 k-points, bands at 5 k-points): 67 s on 16 vCPUs (AMD EPYC)."]}}